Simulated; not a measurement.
{"formula": "Ba2SrPd", "space_group": "Immm", "property": "optical response and colour of a metal", "method": {"name": "r²SCAN+rVV10", "program": "dft", "known_error": "In our tests on 21 metals, its reflectance near 633 nm missed the measured one by 4 percentage points in the median, but by 19 to 28 in copper, TiN and AuAl₂, and in an earlier test by 38 in VN."}, "notes": ["The spectrum is that of independent particles, without local fields or spin–orbit coupling. The free electrons' damping isn't calculated, but taken as 0.1 eV. The transitions between bands are smeared by 0.1 eV, and their lifetimes, which would smooth peaks and dips, are left out.", "A reflectance is a flat surface's at normal incidence, and the colour is that of its mirror reflection in daylight. They and ε are means over polarisations. The film is free-standing and has that mean ε, and the sunlight is AM1.5G. The sphere is far smaller than the wavelength, and a value for a range is a mean over photon energy.", "Local fields would change ε most for light polarised perpendicular to its layers.", "The lowest plasmon is taken as the first energy at which ε₁ rises through zero with an ε₂ under 2, or under 5 if that zero is sharp. The strongest peak of energy loss can lie far higher."], "caution": "The crystal's structure or ground state is in some doubt; see the notes after the results.", "values": {"unscreened_plasma_energy_of_free_electrons_eV": 1.88, "least_unscreened_plasma_energy_over_polarisations_eV": 1.81, "polarisation_of_plasmon_and_onset": "none, as they are those of the mean ε", "lowest_plasmon_eV": 6.75, "interband_onset_eV": null, "reflectance_percent": {"450 nm": 47, "550 nm": 51, "633 nm": 53, "650 nm": 54}, "permittivity_at_633_nm": {"ε1": -3.8, "ε2": 8.6}, "interband_ε2": {"0.5 eV": 45, "0.75 eV": 34, "1 eV": 27, "1.25 eV": 18, "1.5 eV": 15, "2 eV": 8.6, "3 eV": 3.5, "5 eV": 2.2}, "plasmonic_quality_−ε1/ε2_at_633_nm": 0.44, "colour_CIELAB": {"L*": 77, "a*": 0, "b*": 5, "C*": 5}, "sunlight_absorbed_by_an_opaque_piece_percent": 45, "daylight_through_a_10_nm_film_percent": 48, "width_of_hyperbolic_range_eV": 0.0, "absorption_of_a_small_sphere_in_water_um2_per_um3": {"400 to 700 nm": 45, "700 to 1350 nm": 8.5}, "mean_interband_ε2_from_800_to_2500_nm": 27}, "structure": {"cell": {"a": 4.581, "b": 6.122, "c": 13.528}, "sites": [["Ba", "4i", 0, 0, 0.3433], ["Sr", "2a", 0, 0, 0], ["Pd", "2d", 0.5, 0, 0.5]], "relaxed_in": "r²SCAN+rVV10", "starting_structure": "a calculated one from the Alexandria database"}, "ground_state": {"method": "r²SCAN+rVV10", "program": "dft", "energy_above_hull_meV_per_atom": 0, "magnetic_order": "none"}, "notes_on_the_results": {"notes": ["The free electrons' plasma energy is 1.88 eV (1.9 along a, 1.9 along b and 1.8 along c). The mean ε₁ first rises through zero at 0.30 eV, but with an ε₂ of 65 that is too damped to count as a plasmon. The lowest zero that is sharp, or has little loss, is the plasmon at 6.75 eV. By axis, the lowest plasmons are: 6.56 eV (a zero at 0.29 eV is too damped) along a, 5.51 eV (a zero at 0.30 eV is too damped) along b and 6.83 eV (a zero at 0.30 eV is too damped) along c.", "The mean ε₂ of the transitions between bands is already over 1 at 0.3 eV, the lowest energy that is looked at, so no onset is given. A clear window, in which it stays under 1 just above the plasmon, is looked for only where the plasmon lies under 5 eV.", "At 633 nm, by axis, ε is −3.8 + 9.9i along a, −5.3 + 5.8i along b and −2.2 + 10i along c. Depending on the polarisation, it reflects 52% along a, 59% along b and 47% along c, a contrast of 12 points.", "Between 0.5 and 5 eV, a small sphere of it in water absorbs with its most prominent peak at 4.66 eV, where its cross-section for each volume is 110 μm² per μm³ and ε is −1.7 + 2.3i for the polarisation that absorbs most. The sphere's plasmon needs ε₁ near −3.5 and a small ε₂.", "From 3.30 eV to 4.14 eV, ε₁ is negative for one polarisation and positive for another, and that is the widest of several such stretches. But to count as hyperbolic it has to be larger in size than ε₂ in both, and no such range is 0.05 eV wide. Within that stretch it comes nearest at 3.92 eV, where ε is −1.9 + 3.0i along a, 0.89 + 3.3i along b and −1.2 + 3.5i along c.", "The remaining notes are on the crystal's structure and ground state.", "Learned potentials relaxed some other structures of this formula and put them higher, and DFT didn't calculate them, so one may still be lower."]}, "run_times": {"this_property": ["r²SCAN+rVV10 single point with independent-particle optics (4 atoms, 320 k-points, 70 empty bands): 13 min on 4 vCPUs (AMD EPYC)."]}}